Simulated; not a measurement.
{"formula": "KAg2Hg2F7", "space_group": "Imm2", "property": "relaxed structure and formation energy", "method": {"name": "r²SCAN", "program": "dft", "known_error": "On oxides and halides in our tests, it missed measured formation enthalpies by 0.07 eV per atom and volumes by 1% on average. Its competing phases and elements may have used any of our builds. Put on one zero, their energies agreed within 0.13 meV per atom in nine of ten, but about one magnetic run in fifty ended in another state."}, "notes": ["The values with spin–orbit coupling rest on a further run, with no atom moved. All the others leave it out.", "The hull is built from a list of measured and predicted phases of these elements, in the same method. Most of those were relaxed by a learned potential and then loosely by DFT, which in a few left the potential's cell as it was.", "In our tests the cohesive energies of 22 transition metals missed by 0.4 eV per atom on average, and a compound carries its elements' errors in proportion.", "A label such as F1 counts that element's sites, in the structure's order.", "The formation energy is relative to bcc K, fcc Ag, solid Hg and F₂ molecules.", "Our list of phases has no other structure of this formula, so none was compared.", "r²SCAN puts Cu's and Ag's filled d levels too high, so such a compound's gap is typically 1 to 2 eV too narrow, and can close.", "With spin–orbit coupling a gap in r²SCAN is usually too narrow, so it needn't be nearer the real one than the gap without."], "caution": "Some of these results are doubtful; see the notes after them.", "structure": {"cell": {"a": 3.786, "b": 18.842, "c": 5.695}, "sites": [["K", "2a", 0, 0, 0], ["Ag", "4d", 0, 0.3012, 0.4794], ["Hg", "4d", 0, 0.3859, 0.0364], ["F", "2b", 0, 0.5, 0.1536], ["F", "4d", 0, 0.1261, 0.7587], ["F", "4d", 0, 0.2726, 0.9137], ["F", "4d", 0, 0.4124, 0.6601]], "relaxed_in": "r²SCAN", "before_relaxation": {"source": "a calculated one from the Alexandria database", "space_group": "Imm2", "cell": {"a": 4.327, "b": 19.684, "c": 5.126}, "sites": [["K", "2a", 0, 0, 0], ["Ag", "4d", 0, 0.2879, 0.4922], ["Hg", "4d", 0, 0.3861, 0.058], ["F", "2b", 0, 0.5, 0.1454], ["F", "4d", 0, 0.1198, 0.6801], ["F", "4d", 0, 0.2663, 0.9802], ["F", "4d", 0, 0.4046, 0.6161]]}}, "values": {"formation_energy_eV_per_atom": -1.635, "energy_above_hull_meV_per_atom": 62, "cohesive_energy_eV_per_atom": 2.77, "band_gap_eV": 0.79, "gap_is_direct": false, "least_direct_gap_eV": 0.8, "density_g_per_cm3": 6.45, "volume_Å3_per_atom": 16.93, "magnetic_order": "none", "formation_energy_with_spin_orbit_eV_per_atom": -1.627, "band_gap_with_spin_orbit_eV": 0.65, "least_direct_gap_with_spin_orbit_eV": 0.71, "dimensions_of_bonding": 3, "is_polar": true, "nearest_neighbours_Å": {"Hg–F": 2.2, "Ag–F": 2.34, "K–F": 2.67}, "neighbours": {"K": "8 F (4 at 2.67, 2 at 2.73 and 2 at 2.75 Å)", "Ag": "6 F at 2.34 to 2.65 Å and 1 Hg at 2.99 Å [distorted AgF₆ trigonal prism]", "Hg": "5 F (1 at 2.20, 2 at 2.25 and 2 at 2.29 Å) and 1 Ag at 2.99 Å [HgF₅ trigonal bipyramid]", "F1": "2 Hg at 2.25 Å (145° apart) and 2 K at 2.73 Å", "F2": "2 Hg at 2.29 Å (112° apart), 2 Ag at 2.65 Å and 1 K at 2.75 Å", "F3": "1 Hg at 2.25 Å and 3 Ag (2 at 2.38 and 1 at 2.53 Å)", "F4": "1 Hg at 2.20 Å, 1 Ag at 2.34 Å (Hg–F–Ag 103°) and 2 K at 2.67 Å"}, "shortest_distances_of_other_pairs_Å": {"K–K": 3.79, "Ag–Ag": 3.79, "Hg–Hg": 3.79, "K–Hg": 3.9}, "lowest_mixture_of_other_formulas": [{"formula": "KHgF3", "space_group": "Pmma", "share_of_atoms": 0.417, "formation_energy_eV_per_atom": -2.177, "structure_is_from": "Alexandria"}, {"formula": "AgF", "space_group": "P6_3/mmc", "share_of_atoms": 0.333, "formation_energy_eV_per_atom": -1.159, "structure_is_from": "our own calculations"}, {"formula": "HgF2", "space_group": "Fm-3m", "share_of_atoms": 0.25, "formation_energy_eV_per_atom": -1.614, "structure_is_from": "the Materials Project"}], "energy_above_that_mixture_meV_per_atom": 62}, "notes_on_the_results": {"notes": ["DFT reaches this structure both by itself and after a learned potential has taken the relaxation's first steps. No distortion of lower symmetry was looked for, except any that an order of spins or orbitals brings, so the crystal may be unstable against one.", "The crystal's relaxation moved far from the starting structure.", "Through its 6 F, Ag shares edges with 2 Ag and 2 Hg, and corners with 4 Ag (Ag–F–Ag 106°) and 4 Hg. Through its 5 F, Hg shares edges with 2 Ag, and corners with 4 Ag and 3 Hg (Hg–F–Hg 112 to 145°). That count leaves out K.", "The AgF in the mixture lies 20 meV per atom below a measured form, which is in space group Fm-3m (COD 9008598).", "No lower state came from starting with parallel or opposed spins.", "The band gap is indirect, from a point near k = (0, 1, 0.43) to Γ. The least direct gap lies at Γ. Here k is in the reciprocal axes of the conventional cell."]}, "run_times": {"relaxation_and_ground_state": ["The learned potential PET-MAD, first guess at the structure, which DFT may not use (12 atoms): 16 s on 4 vCPUs (AMD EPYC).", "r²SCAN single point, 9 runs (12 atoms): from 11 s (64 k-points, light settings) to 41 s (200 k-points) on 4 vCPUs (Intel Xeon), summing to 4.0 min.", "r²SCAN relaxation, 3 runs (12 atoms): from 9 s (96 k-points, 2 steps) to 18 s (96 k-points, 7 steps) on 16 vCPUs, summing to 42 s.", "r²SCAN relaxation (12 atoms, 48 k-points, 6 steps): 39 s on 4 vCPUs (Intel Xeon).", "r²SCAN single point with band energies (12 atoms, 120 k-points, bands at 118 k-points): 14 s on 16 vCPUs (Intel Xeon).", "r²SCAN single point with band energies (12 atoms, 120 k-points, bands at 11 k-points): 29 s on 4 vCPUs (Intel Xeon).", "r²SCAN+SOC single point with band energies, 2 runs (12 atoms, 64 k-points): 14 s (with a search for the band edges over many further k-points) and 31 s (bands at 13 k-points) on 16 vCPUs.", "Together these used 48 vCPU-minutes."]}}